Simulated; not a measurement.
{"formula": "ScPO4", "space_group": "I4_1/amd", "property": "point defect", "of": {"defect": "C on O's site"}, "method": {"name": "DD-RSH-CAM supercell at one k-point, with the atoms held where r²SCAN left them after a search in PBEsol, and corrected for its size", "program": "VASP 6.6.1, with our DFT code for the band gap and the permittivities, and pydefect 0.10.1 for the correction", "known_error": "Four deep acceptors' levels were 0.4 to 1.2 eV deeper than measured."}, "notes": ["Charges from +4 to −2 were calculated, in a supercell of 96 atoms whose images lie 11.0 Å apart. There, at one mean-value k-point, away from Γ, VASP relaxed 24 defect structures with PBEsol, and then, with r²SCAN, the best at each charge that the defect held. A relaxation stops, often at its first step in the second functional, once it is predicted to gain under 4 meV more in the first or 8 meV in the second, and that gain is counted. One that runs out of steps may have up to 50 meV left. The size correction (after Kumagai and Oba) uses a static permittivity of 10.2 to 12.7 by axis.", "In our tests on nine oxides of Zn, Cd or main-group metals, DD-RSH-CAM's gap was always wider than the measured one, by 0.7 eV on average. So this gap may be too wide, and levels may lie nearer one edge or both than is given.", "The remaining notes are on the crystal's structure and ground state.", "The gap in r²SCAN is typically 20 to 30% too narrow, by our tests."], "caution": "Some of these results are doubtful; see the notes after them.", "values": {"host_band_gap_eV": 8.87, "stable_charges": [4, 2, 1, 0, -1, -2], "further_charges_may_be_stable": true, "transition_levels": [{"charges": "+4/+2", "above_valence_band_eV": 3.12, "below_conduction_band_eV": 5.75}, {"charges": "+2/+1", "above_valence_band_eV": 3.32, "below_conduction_band_eV": 5.56}, {"charges": "+1/0", "above_valence_band_eV": 3.78, "below_conduction_band_eV": 5.09}, {"charges": "0/-1", "above_valence_band_eV": 5.08, "below_conduction_band_eV": 3.79}, {"charges": "-1/-2", "above_valence_band_eV": 6.22, "below_conduction_band_eV": 2.66}]}, "structure": {"origin_choice": 2, "cell": {"a": 6.591, "c": 5.793}, "sites": [["Sc", "4a", 0, 0.75, 0.125], ["P", "4b", 0, 0.25, 0.375], ["O", "16h", 0, 0.0698, 0.2065]], "relaxed_in": "r²SCAN", "starting_structure": "a measured one from the Crystallography Open Database"}, "ground_state": {"method": "r²SCAN", "program": "our DFT code", "energy_above_hull_meV_per_atom": 0, "magnetic_order": "none"}, "notes_on_the_results": {"notes": ["VASP then ran DD-RSH-CAM on eight of the defect's structures and on the perfect cell, with the atoms held. Those are the states that were stable in r²SCAN or might become so, and the hybrid hasn't tested any other charge. The valence-band top is the perfect cell's highest level, moved by r²SCAN's step from its k-point to the true top, and the gap of 8.9 eV is DD-RSH-CAM's by our DFT code. DD-RSH-CAM's share of exact exchange falls from 100% at short range to 28% at long range, which is the inverse of the crystal's electronic permittivity, and is half way between at 0.3 Å.", "As the Fermi level rises through the gap, the defect's charge goes from +4 to +2, then +1, then 0, then −1, then −2. (+4/+2) lies 3.12 eV above the valence-band top and 5.75 eV below the conduction-band bottom. It takes more than one electron at once (negative U), and there the charge +3 lies 0.62 eV higher. (+2/+1) lies 3.32 eV above the valence-band top and 5.56 eV below the conduction-band bottom. (+1/0) lies 3.78 eV above the valence-band top and 5.09 eV below the conduction-band bottom. (0/−1) lies 5.08 eV above the valence-band top and 3.79 eV below the conduction-band bottom. (−1/−2) lies 6.22 eV above the valence-band top and 2.66 eV below the conduction-band bottom.", "Counting from the valence-band top, the study from r²SCAN's energies, in HSE06's gap of 6.7 eV, has (+4/+2) at 1.81 eV; (+2/+1) at 1.92 eV; (+1/0) at 2.57 eV; (0/−1) at 3.66 eV; (−1/−2) at 4.70 eV. That puts (+4/+2) 4.89 eV, (+2/+1) 4.77 eV, (+1/0) 4.12 eV, (0/−1) 3.03 eV and (−1/−2) 1.99 eV below HSE06's conduction-band bottom.", "At a charge of −2, it has 1 P at 1.60 Å and 2 Sc at 2.03 to 2.10 Å, where O had 1 P at 1.54 Å and 2 Sc at 2.16 to 2.26 Å. At a charge of −1, with one unpaired electron and 74% of the atoms' spin on one C, it has 1 P at 1.65 Å and 2 Sc at 2.12 to 2.23 Å, where O had 1 P at 1.54 Å and 2 Sc at 2.16 to 2.26 Å. At a charge of 0, with two unpaired electrons and 70% of the atoms' spin on one C, it has 1 P at 1.70 Å and 2 Sc at 2.19 to 2.42 Å, where O had 1 P at 1.54 Å and 2 Sc at 2.16 to 2.26 Å. At a charge of +1, with one unpaired electron and 77% of the atoms' spin on one C, it has 1 O at 1.48 Å, 1 P at 1.75 Å and 1 Sc at 2.17 Å, where O had 1 P at 1.54 Å and 2 Sc at 2.16 to 2.26 Å (of which 1 Sc is now 2.93 Å away), and lies 0.7 Å off the site. At a charge of +2, it has 2 O at 1.53 Å, 1 P at 1.83 Å and 1 Sc at 2.17 Å, where O had 1 P at 1.54 Å and 2 Sc at 2.16 to 2.26 Å (of which 1 Sc is now 3.25 Å away), and lies 0.9 Å off the site.", "At a charge of +4, DD-RSH-CAM leaves a force of 2.0 eV/Å, net of any in the perfect cell, on an atom, so that state might gain up to some tenths of an eV by relaxing.", "No charge more positive than +4 was calculated, though it may reach one, so a level may be missing. Each charge's spin was chosen at a k-point that splits degenerate levels, and in PBEsol unless another came close there, so a higher one may be the true one. Only the nearest neighbours are listed, so longer bonds may be left out."]}, "run_times": {"this_property": ["Our DFT code, r²SCAN DFPT permittivity and Born charges with their ground state (12 atoms, 72 k-points, further k-points of its own for the field's response): 6 s on 4 vCPUs (AMD EPYC).", "Our DFT code, RPA@r²SCAN dielectric matrix at one q-point with its ground state (12 atoms, 4 k-points, 1,130 empty bands, 150 eV screening cutoff): 18 s on 16 vCPUs (Intel Xeon).", "Our DFT code, DD-RSH-CAM single point (12 atoms, 45 k-points): 11 s on 16 vCPUs (Intel Xeon 6975P-C).", "Our DFT code, DD-RSH-CAM's screened stand-in single point with band energies (12 atoms, 45 k-points, bands at 3 k-points): 22 s on 16 vCPUs (Intel Xeon).", "Our DFT code, r²SCAN single point (12 atoms, 72 k-points): 6 s on 4 vCPUs (Intel Xeon Platinum 8375C).", "Our DFT code, HSE06 single point with band energies (12 atoms, 45 k-points, bands at 3 k-points): 20 s on 16 vCPUs (AMD EPYC).", "Our DFT code, r²SCAN single point with band energies (12 atoms, 192 k-points, bands at 4 k-points): 6 s on 4 vCPUs (AMD EPYC).", "Our DFT code, r²SCAN DFPT Γ-point phonons, permittivity and Born charges with their ground state (12 atoms, 72 k-points, further k-points of its own for the field's response): 12 s on 16 vCPUs (Intel Xeon).", "pydefect, finite-size charge corrections, 38 runs: 2 to 4 s each on 4 vCPUs, summing to 95 s.", "Its runs, timed or not, include those on the perfect crystal, and the semilocal search for the defect's structures."]}}